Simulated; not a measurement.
{"material": "amorphous In₀.₈Y₀.₂O₁.₅ on GaN", "family": "amorphous insulators on GaN and silicon carbide", "design": {"channel": "GaN", "host": "In", "guest": "Y", "share": 0.2, "nitrogen": 0}, "what": "one cell of amorphous In₀.₈Y₀.₂O₁.₅", "formula": "In37Y9O69", "method": "Quenched from the melt with the learned potential PET-MAD, which also gave the vibrations, and relaxed with its cell in r²SCAN (our DFT code). The gap with vibrations is from one snapshot, so its difference from the gap at rest is noisy. A gap is at Γ. It passes over one filled level for every 20 anions, and up to as many empty ones that are spread over fewer than ten atoms. The optical permittivity is from r²SCAN in VASP.", "check_against_measurements": {"summary": "Barriers for holes were compared with 18 photoemission values from three groups, mostly of simple oxides on GaN. A change of insulator within one group's values was 0.63 eV off, against 1.03 eV for predicting no change, but among the metal oxides alone it was hardly better than predicting no change. Barriers for electrons failed the same check (1.6 eV off, no better than no change), and oxynitrides, the interface's own dipole and the other properties are unchecked.", "properties": {"barrier for holes": {"bar": "missed, with an error in a change of 0.63 eV, where 0.5 was allowed and predicting no change gives 1.03", "least_change_taken_as_resolved": "0.65 eV"}}, "failed": {"barrier for electrons": "an error in a change of 1.63 eV, against a bar of 0.50 and 1.60 for predicting no change"}}, "known_limit": "Against 12 measured cases on GaN and SiC, ten of this method's conduction edges were within about 0.8 eV, as often high as low. MgO's was about 3 eV too low, and that of an oxide of Al and Ti 1.5 eV too high. So a change in the barrier for electrons between insulators was no better than predicting none.", "caveats": ["By our own rule, a cell is partly crystallised if its cations' strongest Bragg peak is over half a perfect crystal's. Glassy ones have 0.15 to 0.4 of it, and some lie between.", "The hybrid's gaps of these glasses can miss those of real films by about 2 eV either way. Silica's is 9.9 eV against a measured 8.9 (Afanas'ev and Stesmans, 2000), and MgO's barriers on GaN are 2.3 eV for holes and 0.1 for electrons, against a measured 1.2 and 2.8 (Supardan and colleagues, 2019)."], "quench_ps": 14.1, "partly_crystallised": false, "density_g_cm3": 6.541, "optical_permittivity_zz": 4.411, "gap_ev": {"r2scan": 1.79, "hse06": 2.731, "dielectric_dependent_pbe0": 3.245, "dielectric_dependent_pbe0_with_vibrations": 2.992}, "cations": {"In": {"anions_around": 5.541, "median_bond_angstrom": 2.168}, "Y": {"anions_around": 6.778, "median_bond_angstrom": 2.331}}, "largest_force_left_ev_angstrom": 0.053, "structure_from_learned_potential": {"lattice_angstrom": [[11.603, 0.0, 0.0], [0.0, 11.603, 0.0], [0.0, 0.0, 11.603]], "sites_fractional": [["O", 0.888, 0.0666, 0.2962], ["In", 0.0045, 0.7559, 0.1263], ["In", 0.6023, 0.4152, 0.6526], ["O", 0.6375, 0.7438, 0.2328], ["O", 0.9683, 0.15, 0.6185], ["O", 0.9612, 0.9189, 0.513], ["O", 0.1017, 0.2102, 0.2944], ["In", 0.0231, 0.0736, 0.1698], ["O", 0.3632, 0.6439, 0.0043], ["O", 0.9214, 0.2369, 0.1128], ["O", 0.8082, 0.2341, 0.8724], ["O", 0.6321, 0.9792, 0.2967], ["O", 0.1507, 0.0827, 0.4798], ["O", 0.9595, 0.5785, 0.1834], ["O", 0.1387, 0.2357, 0.8328], ["In", 0.2636, 0.1244, 0.335], ["Y", 0.7695, 0.6202, 0.1648], ["O", 0.7216, 0.7708, 0.4884], ["O", 0.4489, 0.6291, 0.7745], ["Y", 0.4624, 0.8981, 0.3788], ["In", 0.255, 0.8767, 0.1572], ["In", 0.6683, 0.8998, 0.1319], ["In", 0.8023, 0.4225, 0.8476], ["Y", 0.4525, 0.3799, 0.3162], ["In", 0.621, 0.9415, 0.7153], ["O", 0.5194, 0.9619, 0.5691], ["In", 0.9832, 0.213, 0.9338], ["In", 0.9618, 0.4185, 0.0955], ["In", 0.6932, 0.1415, 0.9764], ["O", 0.1397, 0.4024, 0.129], ["O", 0.6214, 0.434, 0.8325], ["O", 0.0423, 0.4764, 0.4172], ["O", 0.6079, 0.5908, 0.0185], ["O", 0.9808, 0.4041, 0.9084], ["O", 0.1125, 0.5805, 0.7436], ["In", 0.4555, 0.9856, 0.9507], ["O", 0.667, 0.2474, 0.1208], ["O", 0.29, 0.3111, 0.4157], ["O", 0.4604, 0.3631, 0.0101], ["In", 0.1229, 0.8973, 0.4389], ["O", 0.5673, 0.5116, 0.2314], ["In", 0.1783, 0.0362, 0.8997], ["O", 0.078, 0.655, 0.9893], ["O", 0.1628, 0.3774, 0.6302], ["In", 0.9831, 0.1488, 0.4329], ["O", 0.7921, 0.5502, 0.3474], ["O", 0.1737, 0.716, 0.1906], ["O", 0.1201, 0.7109, 0.4297], ["In", 0.3348, 0.3945, 0.5677], ["In", 0.3354, 0.9541, 0.6413], ["In", 0.7811, 0.2159, 0.2576], ["In", 0.4561, 0.2002, 0.769], ["O", 0.584, 0.0908, 0.8379], ["O", 0.6638, 0.771, 0.7424], ["O", 0.2972, 0.8853, 0.4744], ["In", 0.2837, 0.6647, 0.3533], ["O", 0.2605, 0.4459, 0.9339], ["In", 0.9584, 0.6418, 0.3635], ["In", 0.393, 0.6796, 0.6127], ["O", 0.2759, 0.7819, 0.697], ["O", 0.8079, 0.3655, 0.6678], ["Y", 0.6239, 0.6212, 0.4097], ["Y", 0.7861, 0.1738, 0.6796], ["O", 0.1382, 0.9651, 0.2697], ["O", 0.9403, 0.8168, 0.7814], ["In", 0.885, 0.9165, 0.9286], ["In", 0.9898, 0.6588, 0.8407], ["O", 0.5612, 0.049, 0.0746], ["O", 0.4988, 0.4403, 0.4945], ["O", 0.7923, 0.9951, 0.7591], ["O", 0.3457, 0.1397, 0.6449], ["O", 0.4587, 0.709, 0.4527], ["In", 0.2139, 0.5673, 0.0802], ["O", 0.6078, 0.2411, 0.3393], ["In", 0.7866, 0.6918, 0.6388], ["O", 0.2992, 0.5089, 0.2616], ["In", 0.6789, 0.703, 0.9022], ["O", 0.4467, 0.9051, 0.7904], ["O", 0.9941, 0.0475, 0.8617], ["Y", 0.1611, 0.182, 0.6464], ["O", 0.8209, 0.6026, 0.8097], ["O", 0.9303, 0.6167, 0.5552], ["O", 0.1367, 0.1409, 0.0437], ["Y", 0.7959, 0.9191, 0.4029], ["O", 0.3877, 0.7696, 0.2428], ["In", 0.5105, 0.1242, 0.2266], ["O", 0.4171, 0.375, 0.7291], ["O", 0.5557, 0.8222, 0.0033], ["In", 0.4953, 0.682, 0.1274], ["O", 0.4336, 0.0967, 0.3992], ["In", 0.1381, 0.4159, 0.8088], ["O", 0.3659, 0.0, 0.223], ["O", 0.8112, 0.7608, 0.0225], ["O", 0.0248, 0.9188, 0.0576], ["O", 0.867, 0.2845, 0.3985], ["O", 0.166, 0.998, 0.7203], ["In", 0.5793, 0.1313, 0.4919], ["In", 0.1579, 0.3852, 0.312], ["In", 0.9766, 0.9695, 0.6872], ["In", 0.3478, 0.76, 0.8614], ["O", 0.6941, 0.5455, 0.5704], ["In", 0.4393, 0.4868, 0.882], ["O", 0.8925, 0.7844, 0.2729], ["O", 0.3679, 0.2431, 0.2045], ["Y", 0.8528, 0.4416, 0.4987], ["O", 0.2857, 0.8994, 0.976], ["O", 0.2833, 0.5659, 0.523], ["O", 0.7444, 0.0673, 0.5206], ["Y", 0.2849, 0.2756, 0.0348], ["In", 0.6169, 0.4137, 0.0734], ["O", 0.3496, 0.1338, 0.9126], ["O", 0.7879, 0.0072, 0.0476], ["In", 0.1087, 0.5706, 0.5669], ["O", 0.7917, 0.4618, 0.0463], ["O", 0.5972, 0.2321, 0.6412]]}, "structure_after_r2scan": {"lattice_angstrom": [[11.592, 0.076, 0.091], [0.076, 11.749, 0.082], [0.091, 0.082, 11.47]], "sites_fractional": [["O", 0.8852, 0.0667, 0.3004], ["In", 0.0029, 0.7546, 0.1259], ["In", 0.6001, 0.4132, 0.6554], ["O", 0.6337, 0.7409, 0.2333], ["O", 0.9673, 0.1532, 0.6207], ["O", 0.9603, 0.9258, 0.5151], ["O", 0.0999, 0.2108, 0.2965], ["In", 0.0208, 0.072, 0.1706], ["O", 0.3648, 0.6435, 0.0028], ["O", 0.921, 0.2392, 0.1167], ["O", 0.812, 0.236, 0.873], ["O", 0.6338, 0.9738, 0.2983], ["O", 0.152, 0.0793, 0.4814], ["O", 0.9566, 0.5793, 0.1827], ["O", 0.1421, 0.2378, 0.831], ["In", 0.2616, 0.1202, 0.331], ["Y", 0.7654, 0.6164, 0.1634], ["O", 0.7206, 0.7642, 0.4826], ["O", 0.4563, 0.6304, 0.7704], ["Y", 0.4627, 0.8917, 0.375], ["In", 0.2528, 0.8761, 0.1558], ["In", 0.6727, 0.8957, 0.1324], ["In", 0.8042, 0.4245, 0.8474], ["Y", 0.4535, 0.3783, 0.3058], ["In", 0.6311, 0.9483, 0.7035], ["O", 0.5135, 0.9543, 0.5649], ["In", 0.9854, 0.2156, 0.9345], ["In", 0.962, 0.4188, 0.0978], ["In", 0.6976, 0.1398, 0.9756], ["O", 0.1392, 0.403, 0.1286], ["O", 0.6198, 0.4224, 0.844], ["O", 0.0389, 0.4724, 0.4147], ["O", 0.6136, 0.5953, 0.016], ["O", 0.9814, 0.4039, 0.908], ["O", 0.1094, 0.5788, 0.7397], ["In", 0.4588, 0.9896, 0.9517], ["O", 0.6644, 0.2496, 0.1165], ["O", 0.2928, 0.3105, 0.4154], ["O", 0.4506, 0.3787, 0.0256], ["In", 0.1223, 0.8946, 0.4417], ["O", 0.5699, 0.5118, 0.2286], ["In", 0.1821, 0.0395, 0.9008], ["O", 0.0765, 0.6542, 0.9884], ["O", 0.1649, 0.3789, 0.6264], ["In", 0.9828, 0.1457, 0.434], ["O", 0.79, 0.5472, 0.3468], ["O", 0.1723, 0.716, 0.189], ["O", 0.1148, 0.709, 0.4295], ["In", 0.3383, 0.3984, 0.563], ["In", 0.3378, 0.9555, 0.6406], ["In", 0.778, 0.2148, 0.2558], ["In", 0.4569, 0.2024, 0.7679], ["O", 0.5906, 0.0971, 0.8326], ["O", 0.6717, 0.7803, 0.7402], ["O", 0.2952, 0.8767, 0.4762], ["In", 0.2803, 0.6632, 0.3509], ["O", 0.2583, 0.4489, 0.9306], ["In", 0.9529, 0.6419, 0.3641], ["In", 0.3861, 0.6843, 0.6115], ["O", 0.2793, 0.7873, 0.7063], ["O", 0.803, 0.3656, 0.6692], ["Y", 0.6169, 0.6137, 0.4079], ["Y", 0.7832, 0.175, 0.6843], ["O", 0.1396, 0.9675, 0.2718], ["O", 0.9554, 0.8247, 0.7906], ["In", 0.8906, 0.9216, 0.9334], ["In", 0.9901, 0.6619, 0.8379], ["O", 0.5677, 0.0467, 0.0732], ["O", 0.5007, 0.4406, 0.4842], ["O", 0.7977, 0.9984, 0.7713], ["O", 0.3514, 0.1419, 0.6419], ["O", 0.4575, 0.7068, 0.4505], ["In", 0.2132, 0.5679, 0.0788], ["O", 0.6037, 0.2324, 0.3384], ["In", 0.7797, 0.6842, 0.6349], ["O", 0.2975, 0.5087, 0.2595], ["In", 0.6809, 0.713, 0.9022], ["O", 0.4544, 0.9119, 0.7904], ["O", 0.9991, 0.0521, 0.8665], ["Y", 0.1654, 0.1846, 0.6416], ["O", 0.8204, 0.6049, 0.8105], ["O", 0.9261, 0.6103, 0.5547], ["O", 0.1373, 0.1422, 0.0465], ["Y", 0.7936, 0.9158, 0.4062], ["O", 0.3845, 0.7675, 0.241], ["In", 0.5088, 0.1193, 0.2249], ["O", 0.4192, 0.3788, 0.7278], ["O", 0.5544, 0.8233, 0.0036], ["In", 0.4949, 0.6788, 0.128], ["O", 0.4285, 0.0875, 0.3968], ["In", 0.1382, 0.4163, 0.8065], ["O", 0.3685, 0.9949, 0.2155], ["O", 0.8091, 0.7681, 0.0256], ["O", 0.0302, 0.9181, 0.0621], ["O", 0.8566, 0.2769, 0.4049], ["O", 0.171, 0.0038, 0.7202], ["In", 0.5689, 0.1267, 0.4939], ["In", 0.1596, 0.3819, 0.3124], ["In", 0.9804, 0.9752, 0.6911], ["In", 0.3635, 0.7665, 0.8643], ["O", 0.6883, 0.5425, 0.5727], ["In", 0.4347, 0.491, 0.8823], ["O", 0.8913, 0.7868, 0.2751], ["O", 0.3635, 0.2374, 0.2039], ["Y", 0.8502, 0.4371, 0.4954], ["O", 0.2896, 0.9033, 0.9747], ["O", 0.2821, 0.5683, 0.5239], ["O", 0.7274, 0.0488, 0.5434], ["Y", 0.2824, 0.2778, 0.035], ["In", 0.6185, 0.415, 0.0601], ["O", 0.354, 0.1389, 0.9148], ["O", 0.7946, 0.0111, 0.0567], ["In", 0.1051, 0.5639, 0.5626], ["O", 0.7936, 0.4613, 0.0459], ["O", 0.5961, 0.2352, 0.6352]]}, "run_times": ["r²SCAN and HSE06 on the channel's crystal in our DFT code (4 atoms): 11 s on 16 vCPUs (Intel Xeon).", "melt, quench and vibrations of the glass with PET-MAD, 6 runs (115 atoms): 1,136 to 2,572 s each on 4 vCPUs (AMD EPYC, Intel Xeon).", "r²SCAN relaxation of the glass in our DFT code, 6 runs (115 atoms): 101 to 477 s each on 16 vCPUs (AMD EPYC, Intel Xeon).", "levels of the glass in our DFT code, once with HSE06 and twice with dielectric-dependent PBE0, 6 runs (115 atoms): 324 to 679 s each on 16 vCPUs (AMD EPYC, Intel Xeon).", "melt and quench of the insulator on the channel with PET-MAD, 10 runs (302 atoms): 774 to 1,730 s each on 16 vCPUs (AMD EPYC, Intel Xeon).", "r²SCAN relaxation of the stack in our DFT code, 10 runs (392 atoms): 399 to 1,588 s each on 16 vCPUs (AMD EPYC, Intel Xeon)."]}